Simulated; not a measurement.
{"formula": "C7H3Cl2NO4", "space_group": "P-1", "property": "refractive index and optical absorption", "method": {"name": "r²SCAN+rVV10 by independent particles, moved to HSE06's gap, without excitons, local fields, phonons or spin–orbit coupling", "program": "dft", "known_error": "In our tests on three crystals of molecules or rare-gas atoms the refractive index was 6 to 9% too high, partly because their relaxed cells are denser than the measured ones."}, "notes": ["Local fields, which are strong in a molecule or a molecular ion, would lower the index most along its bonds, and can halve the birefringence, though they hardly changed a carbonate's.", "The onsets rest on HSE06's gap, which is too narrow in such crystals, and leave out excitons, which lower a real edge and so take back much of that error, or reverse it. In our two tests, that gap lay 0.3 and 0.4 eV above the measured edge of absorption.", "Coordinates of k are in the reciprocal axes of the conventional cell.", "The remaining notes are on the crystal's structure and ground state.", "In a crystal of molecules, the gap in r²SCAN+rVV10 was typically 35 to 45% narrower than by G₀W₀ in our tests."], "values": {"refractive_index_at_long_wavelengths": 1.8, "electronic_permittivity": 3.25, "refractive_index_at_589_nm": 1.86, "refractive_index_at_589_nm_by_polarisation": {"at 42° from a": 1.56, "at 35° from b": 1.94, "at 39° from c": 2.05}, "birefringence_at_long_wavelengths": 0.438, "birefringence_at_589_nm": 0.497, "abbe_number": 17, "onset_of_direct_absorption_at_1_per_μm_eV": 3.43, "onset_above_band_gap_eV": 0.07, "onset_of_direct_absorption_at_10_per_μm_eV": 4.01, "direct_absorption_at_589_nm_per_μm": 0, "efficiency_of_an_ideal_solar_cell_0.5_μm_thick_by_direct_absorption_percent": 1.6}, "structure": {"cell": {"a": 4.53, "b": 7.388, "c": 12.889, "alpha": 95.92, "beta": 95.94, "gamma": 99.59}, "sites": [["C", "2i", 0.0297, 0.3358, 0.3829], ["C", "2i", 0.0469, 0.1925, 0.2932], ["C", "2i", 0.0687, 0.1316, 0.7815], ["C", "2i", 0.1001, 0.989, 0.7065], ["C", "2i", 0.117, 0.9088, 0.1416], ["C", "2i", 0.2249, 0.2251, 0.213], ["C", "2i", 0.2658, 0.0872, 0.1375], ["H", "2i", 0.1856, 0.2713, 0.7797], ["H", "2i", 0.2194, 0.5039, 0.5608], ["H", "2i", 0.4079, 0.1209, 0.0772], ["O", "2i", 0.2108, 0.5898, 0.6267], ["O", "2i", 0.2221, 0.364, 0.4594], ["O", "2i", 0.2983, 0.5398, 0.2599], ["O", "2i", 0.4337, 0.5647, 0.8544], ["N", "2i", 0.3744, 0.4138, 0.2056], ["Cl", "2i", 0.1669, 0.7339, 0.049], ["Cl", "2i", 0.3222, 0.0412, 0.609]], "relaxed_in": "r²SCAN+rVV10", "starting_structure": "a measured one from the Crystallography Open Database"}, "ground_state": {"method": "r²SCAN+rVV10", "program": "dft", "energy_above_hull_meV_per_atom": 394, "magnetic_order": "none"}, "notes_on_the_results": {"notes": ["Every transition is moved up by 0.88 eV, which makes the least direct gap 3.38 eV, as in HSE06. That is also its band gap, to within 0.02 eV.", "The transition across r²SCAN+rVV10's least direct gap, at the zone-boundary point k = (0.5, 0, −0.5), is forbidden or nearly so: its Kane energy 2|p|²/m is under 0.01 eV. The first transition at that point whose mean Kane energy is 1 eV or more lies 1.98 eV higher.", "Some polarisation reaches 1 per μm at 3.41 eV, and at 4.53 eV all of them do, a spread of 1.12 eV. The first polarisation lies at 33° from b and the last at 25° from c, 83° apart.", "Up to 10 eV, the mean ε₂, smoothed by 0.1 eV, has peaks of 1.9 at 4.2 eV, 5.1 at 6.0 eV and 1.8 at 8.0 eV.", "The remaining notes are on the crystal's structure and ground state.", "Its volume ends 7% smaller than in the measured structure from which it began. The calculation leaves out thermal and zero-point expansion."]}, "run_times": {"this_property": ["HSE06 single point with band energies (34 atoms, 24 k-points, bands at 5 k-points): 34 s on 16 vCPUs (AMD EPYC).", "r²SCAN+rVV10 single point with independent-particle optics (34 atoms, 40 k-points, 168 bands, k·p interpolation between the k-points): 31 s on 16 vCPUs (AMD EPYC).", "r²SCAN+rVV10 single point with independent-particle optics (34 atoms, 40 k-points, 1 k-point for the optics, 47 empty bands): 32 s on 16 vCPUs (AMD EPYC).", "Together these used 26 vCPU-minutes."]}}